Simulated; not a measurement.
{"fragment": "MoOCl4", "formula": "MoOCl4", "face": "Mo₅Si₃(110)", "about": "Part of a network of reactions for the thermal atomic layer deposition of Mo5Si3 on itself. The slab was cut from the crystal at rev-vdW-DF2's lattice (a = 9.661, c = 4.905 Å), and is 6.8 Å thick, with its lowest 39% of atoms held and Si outermost. In rev-vdW-DF2 it had the lowest surface energy of 18 endings of 3 low-index faces that aren't polar, each in its smallest cell, at chemical potentials midway between those of the film's equilibria with its two neighbouring solids. In rev-vdW-DF2's tests of this slab with Cl, CO and an adatom, a finer k-mesh than the energies' moved an energy of adsorption by up to 0.01 eV (0.7%), a wider cell (where the site was the same) by 0.010 eV (0.5%), and more held layers by 0.11 eV (5.8%), where the percentages are of those energies' mean size.", "method": "Plane-wave PAW DFT. rev-vdW-DF2 made the structures and vibrations, from starts that learned potentials proposed, and r²SCAN+rVV10, optB88-vdW and RPBE are single points on those structures. optB88-vdW is close kin to rev-vdW-DF2, so their agreement shows little, and RPBE has no dispersion, so it binds large fragments too weakly. A star marks what is adsorbed. Each fragment is alone in its cell on a clean face, where a film that grows is crowded and rough. Energies are electronic, with no zero-point energy unless they say so. The slab is Mo30Si24, with its lowest 21 atoms held, in a cell of 1.01 nm² by 25 Å, with a dipole correction. Its k-mesh is 2×2 shifted for structures and 3×3 for energies, which are extrapolated from a Gaussian smearing of 0.2 eV. Each energy had a search for lower electronic states. rev-vdW-DF2's also tested for a magnet, and the other methods have spin only where it found one. Free molecules and solids were relaxed in rev-vdW-DF2 too, in cells and meshes of their own, and each method has one cutoff for them and the slab. Atoms count as bonded within 1.22 times the sum of their covalent radii plus 0.1 Å, and hollows of different stacking aren't told apart. Wavenumbers are with the slab held still, so by the reduced mass the stretch of a bond to one of its atoms is too low, by up to about half where that atom is much the lighter.", "search": "The learned potential PET-MAD relaxed 112 starts, which were made by bringing the free molecule down onto the face, and as that could put its centre on the slab, 72 more that were docked. It then tried 96 changes to the lowest. Another learned potential relaxed 144 more starts. DFT relaxed 2 of the proposed structures.", "known_errors": ["Against 9 binding energies of H, O and small molecules on Ru, Rh and Ir, derived from measurements, the mean absolute error was 0.33 eV (29% of the mean size) in rev-vdW-DF2, 0.49 (43%) in r²SCAN+rVV10, 0.33 (29%) in optB88-vdW and 0.29 (25%) in RPBE. In rev-vdW-DF2, all of them were too strong. RPBE's error is mostly that of NH₃ and two alkanes, which it binds too weakly or not at all. In rev-vdW-DF2, 7 differences between them of over 0.2 eV (0.61 on average) were 25% off, and 100% had the right sign. So rev-vdW-DF2 missed our pass mark (0.2 eV and 25%, with differences under 50% off and 85% right in sign). Trends between faces are barely tested. No measured case had a halogen, a precursor or a large ligand, or was on Mo or a compound.", "In all 26 whole reactions that were checked against tabulated enthalpies (of metal halides, carbonyls and RuO₄), all four methods put the way from the gaseous precursor to the film too far uphill, by a mean 1.6 to 1.9 eV a molecule (47% to 57% of the mean size). Their spread doesn't show this error, and how it's shared among the steps is unknown.", "A random 75 early fragments were searched again, about three times as hard and from another seed. In rev-vdW-DF2 that found a state over 0.1 eV lower (3% of a mean formation energy) in 6 of them, by at most 0.8 eV. The larger ones among them had had about 50 to 65 starts on PET-MAD, where later ones have 112."], "first_starts_that_became_something_else_on_PET-MAD": {"MoOCl3* + Cl*": 22, "MoOCl2* + 2 Cl*": 13, "MoOCl* + 3 Cl*": 6}, "adsorption_energy_eV": {"reaction": "MoOCl4(g) → MoOCl4*", "rev-vdW-DF2": -3.47, "r²SCAN+rVV10": -3.83, "optB88-vdW": -3.39, "RPBE": -1.52, "range": "2.31 eV, 76% of their mean size (0.44 eV without RPBE)", "signs": "agree"}, "formation_energy_eV": {"reaction": "Mo(solid) + 4 HCl(g) + H2O(g) → MoOCl4* + 3 H2(g)", "rev-vdW-DF2": -4.27, "r²SCAN+rVV10": -4.52, "optB88-vdW": -4.54, "RPBE": -2.2, "range": "2.34 eV, 60% of their mean size (0.27 eV without RPBE)", "signs": "agree"}, "desorption": {"about": "Whole, by detailed balance with an ideal gas, assuming that every collision sticks with no barrier, on 15 sites a nm². It may react sooner. The adsorbate's atoms vibrate harmonically on a rigid slab, with imaginary modes and those under 50 cm⁻¹ raised to that, which understates the entropy of what is loosely bound.", "°C": [200, 300, 400], "rev-vdW-DF2_zero_point_change_on_adsorbing_eV": 0.02, "free_energy_of_adsorption_at_10_Pa_eV": {"rev-vdW-DF2": [-2.0, -1.7, -1.41], "r²SCAN+rVV10": [-2.36, -2.07, -1.77], "optB88-vdW": [-1.91, -1.62, -1.33], "RPBE": [-0.05, 0.25, 0.54]}, "log10_rate_constant_per_s": {"rev-vdW-DF2": [-17.6, -11.3, -6.9], "r²SCAN+rVV10": [-21.4, -14.5, -9.7], "optB88-vdW": [-16.7, -10.6, -6.3], "RPBE": [3.2, 5.8, 7.7], "range": [24.6, 20.3, 17.4], "range_without_RPBE": [4.7, 3.9, 3.4]}}, "in_rev-vdW-DF2": {"bonded": "Mo to 3 Mo and 3 Si; Cl to 2 Mo (×2); Cl to 1 Si; O to 1 Si", "bonds_to_the_slab_Å": {"Mo1–Si(s)": [2.6, 2.6, 2.67], "Mo1–Mo(s)": [3.18, 3.33, 3.33], "Cl3–Mo(s)": [2.48, 2.55], "Cl4–Mo(s)": [2.46, 2.55], "Cl5–Si(s)": [2.25], "O6–Si(s)": [1.65]}, "own_bonds_Å": {"Mo1–Cl2": 2.35, "Mo1–Cl3": 2.65, "Mo1–Cl4": 2.59, "Mo1–Cl5": 2.58, "Mo1–O6": 2.04}, "bader_charge_e": -2.17, "bader_charges_e": {"Mo1": 1.23, "Cl2": -0.48, "Cl3": -0.53, "Cl4": -0.5, "Cl5": -0.58, "O6": -1.31}, "work_function_eV": {"clean": 4.92, "with_it": 5.69}, "d_band_centre_of_the_bonded_atoms_when_clean_eV": -0.34, "largest_move_of_a_slab_atom_Å": 0.21, "wavenumbers_cm-1": "74 81 108 133 141 146 157 173 187 190 198 255 263 268 272 342 423 674", "poses_and_their_eV_above_it_on_the_structures_mesh": [["Mo to 3 Mo and 3 Si; Cl to 2 Mo (×2); Cl to 1 Si; O to 1 Si", 0.0], ["Mo to 1 Mo and 1 Si; Cl to 1 Si; Cl to 2 Mo; O to 1 Si", 1.19]], "structure_Å": "Mo1 0.00 0.00 1.15; Cl2 -0.40 -0.58 3.39; Cl3 -2.61 0.43 1.20; Cl4 0.68 -2.50 1.14; Cl5 0.08 2.33 2.24; O6 1.97 0.14 1.64; Mo(s) 0.72 0.68 -2.03; Si(s) -0.96 -1.07 -1.02; Mo(s) -1.89 1.55 -0.89; Mo(s) 1.77 -1.85 -0.97; Si(s) 2.36 0.69 0.13; Si(s) 0.53 2.30 0.04; Mo(s) -3.69 -0.43 -0.95; Mo(s) -0.09 -3.77 -0.93"}, "run_times": ["a search for a fragment's poses with the learned potential PET-MAD (60 atoms): 1,306 s on 16 vCPUs (Intel Xeon).", "relaxations with a learned potential, and not DFT (60 atoms): 21 s on one shared H100.", "rev-vdW-DF2 relaxation of a slab, 3 runs (54 to 60 atoms): 20 to 160 s each on 16 vCPUs (AMD EPYC, Intel Xeon).", "rev-vdW-DF2 single point on a slab, with a search for lower electronic states, 3 runs (54 to 60 atoms): 17 to 154 s each on 16 vCPUs (AMD EPYC, Intel Xeon).", "r²SCAN+rVV10 single point on a slab, with a search for lower electronic states, 2 runs (54 to 60 atoms): 51 to 121 s each on 16 vCPUs (AMD EPYC, Intel Xeon).", "optB88-vdW single point on a slab, with a search for lower electronic states, 2 runs (54 to 60 atoms): 31 to 41 s each on 16 vCPUs (AMD EPYC, Intel Xeon).", "RPBE single point on a slab, with a search for lower electronic states, 2 runs (54 to 60 atoms): 41 to 81 s each on 16 vCPUs (Intel Xeon).", "rev-vdW-DF2 force constants of an adsorbate by finite differences in the DFT code (60 atoms): 627 s on 16 vCPUs (Intel Xeon)."]}